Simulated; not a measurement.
{"formula": "Rb4LaCe3Se8", "space_group": "R-3m", "property": "refractive index and optical absorption", "method": {"name": "r²SCAN+rVV10 by independent particles, moved to HSE06's gap, without excitons, local fields, phonons or spin–orbit coupling", "program": "dft", "known_error": "We have no test on magnets, and in our tests on 54 other crystals with direct gaps over 1.2 eV, it missed the refractive index measured below the gap by 3% on average."}, "notes": ["Spin–orbit coupling, which is left out, splits a partly filled f shell, and may change the gap and this spectrum markedly.", "The onsets share the error of HSE06's gap. We have no test on such magnets, and in our tests on 44 magnetic insulators of 3d metals HSE06 missed the measured gap by 0.7 eV on average.", "Coordinates of k are in the reciprocal axes of the conventional cell.", "The remaining notes are on the crystal's structure and ground state.", "r²SCAN leaves the 4f electron of trivalent Ce at the Fermi level, which can make an insulator a metal. A partly filled 4f shell has several states in r²SCAN, and a calculation can end in one that is up to 0.1 eV per atom above the lowest.", "r²SCAN+rVV10 can choose the wrong magnetic order, or give one to a crystal that really has none."], "caution": "Some of these results are doubtful; see the notes after them.", "structure": {"cell": {"a": 8.815, "c": 23.611}, "sites": [["Rb", "3a", 0, 0, 0], ["Rb", "9e", 0.5, 0, 0], ["La", "3b", 0, 0, 0.5], ["Ce", "9d", 0.5, 0, 0.5], ["Se", "6c", 0, 0, 0.2341], ["Se", "18h", 0.1655, 0.8345, 0.0988]], "relaxed_in": "r²SCAN+rVV10", "starting_structure": "a calculated one from the Alexandria database"}, "values": {"refractive_index_at_long_wavelengths": 2.06, "electronic_permittivity": 4.25, "refractive_index_at_589_nm": 2.13, "refractive_index_at_589_nm_by_polarisation": {"across c": 2.16, "along c": 2.05}, "birefringence_at_long_wavelengths": 0.096, "birefringence_at_589_nm": 0.114, "abbe_number": 22, "onset_of_direct_absorption_at_1_per_μm_eV": 3.12, "onset_above_band_gap_eV": 0.13, "onset_of_direct_absorption_at_10_per_μm_eV": 4.92, "direct_absorption_at_589_nm_per_μm": 0, "efficiency_of_an_ideal_solar_cell_0.5_μm_thick_by_direct_absorption_percent": 2.5}, "ground_state": {"method": "r²SCAN+rVV10", "program": "dft", "energy_above_hull_meV_per_atom": 0, "magnetic_order": "ferrimagnetic", "kind_of_order_is_decided_in_this_method": false}, "notes_on_the_results": {"notes": ["Every transition is moved up by 2.02 eV, which makes the least direct gap 3.00 eV, as in HSE06. That is also its band gap. The calculated cell is nearly 4 copies of a smaller one, whose bands it folds together, so the least direct gap here may be an indirect gap of that smaller cell.", "The transition across r²SCAN+rVV10's least direct gap, at the zone-boundary point k = (0.5, 0, 0.5) in this cell's folded zone, is forbidden or nearly so: its Kane energy 2|p|²/m is under 0.01 eV. The first transition at that point whose mean Kane energy is 1 eV or more lies 2.55 eV higher.", "Some polarisation reaches 1 per μm at 3.03 eV, and at 3.62 eV all of them do, a spread of 0.59 eV. By axis, it is first reached at 3.10 eV across c and 3.62 eV along c. In between, the strongest absorption falls back to 0.88 per μm, at 3.26 eV.", "Up to 10 eV, the mean ε₂, smoothed by 0.1 eV, has peaks of 6.4 at 5.7 eV and 7.6 at 8.4 eV.", "Sunlight (AM1.5G) offers 1.9 mA/cm² above the band gap of 3.00 eV, of which a film 500 nm thick on a mirror, with no reflection at its front, absorbs 1.0. With only the radiative loss of a perfect absorber with that gap, a film's efficiency would be 2.5%. That is as uncertain as the absorption near the edge.", "The shift exceeds the gap that it corrects, so the strength of the absorption near the edge is uncertain. Where that absorption is strong, the index is uncertain too, even at long wavelengths. In a magnet one shift for all transitions is crude, and those within an ion's own shell, which colour many such crystals, are missing. r²SCAN+rVV10 misplaces the f levels of La and Ce, so the transitions from or to them are unreliable.", "The order of its spins splits polarisations that the given structure makes alike, so the spread of the onsets is unsure, and the birefringence may owe something to that order.", "The remaining notes are on the crystal's structure and ground state.", "The magnetic order is undecided, since the lowest states are too close to rank with confidence.", "Beside the open 4f shell of trivalent Ce, the gap in r²SCAN+rVV10 usually opens at the 4f levels, and one of this size was typically a third of HSE06's in our tests."]}, "run_times": {"this_property": ["HSE06 single point with band energies, with its SCF unconverged (16 atoms, 16 k-points, bands at 3 k-points, spin-polarised): 78 s on 16 vCPUs (AMD EPYC).", "HSE06 single point with band energies (16 atoms, 16 k-points, bands at 3 k-points, spin-polarised): 9.2 min on 16 vCPUs (AMD EPYC).", "r²SCAN+rVV10 single point with independent-particle optics, 2 runs (16 atoms, 108 k-points, spin-polarised): 2.2 min (1 k-point for the optics, 75 empty bands) and 4.4 h (139 empty bands, k·p interpolation between the k-points) on 16 vCPUs (Intel Xeon).", "Together these used 75 vCPU-hours."]}}